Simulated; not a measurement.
{"material": "amorphous SiO₂/largely crystalline HfO₂ with an oxide layer of 75% Ac and 25% Sr", "family": "dipole layers between amorphous silica and largely crystalline hafnia", "design": {"dopant": "Ac", "codopant": "Sr", "share": 25}, "added_cations_1e14_per_cm2": {"Ac": 5.44, "Sr": 1.81}, "method": "Learned potentials made this structure. NEP89 quenched the two films, and PET-MAD relaxed them, and then, with every mass set to 25 u, melted the middle of the stack at 5000 K, held it at 3200 K for 4.5 ps, cooled it to 1400 K in 9 ps and then to 100 K, and relaxed it. r²SCAN at 500 eV (PAW, Γ point, dipole correction) then relaxed it for up to 12 steps, towards 0.12 eV/Å. Atoms tagged 0 stayed where the potentials put them, and those tagged 2 moved as one body. The undoped stacks' and crystalline oxides' values were calculated beforehand in the DFT code, with the same PAW files. A threshold shift is the vacuum step of a blank, which is the same stack with a layer of HfO₂, less this stack's.", "check_against_measurements": "This method missed its check: for six elements, differences between mean shifts were 0.32 V off, where 0.25 was allowed and predicting no change gives 0.44. That supports a large change's direction, and not its size. The other quantities are unchecked. No measured shift was compared for Ac. Measured with Sr alone, in other stacks: the most negative of five caps of unknown dose (Kirsch et al., Applied Physics Letters, 2008), whose shifts were 0.25 to 0.6 V in size (Sivasubramani et al., VLSI Symposium 2007).", "limits": "There is no silicon channel, gate metal or fixed charge, and the layer was put at the interface by hand. The potentials have no explicit long-range electrostatics. PET-MAD's energies favour large dipoles more than r²SCAN's do, so it probably exaggerates differences between layers. The slab's free faces can set its gap. The melt's height is fixed by an assumed volume for each oxide, which the added thickness mostly repeats.", "note": "This is one small glass. Its step scatters from glass to glass by 0.6 to 1.2 V, depending on the layer, so only the mean of many is a prediction. A state's shares are as the DFT code divides it among the atoms, and another division would give other shares.", "zero_of_the_shifts": "The blank only adds HfO₂ to HfO₂, which should shift nothing, yet its vacuum step lies 0.26 ± 0.05 V from that of the stack with no layer, for an unknown cause. So the zero of these shifts is unsure by about that much, and those from the blank were mostly more negative than the measured ones.", "threshold_shift_of_all_cells_V": {"mean": -0.721, "standard_error": 0.079, "cells": 128, "mean_from_the_stack_with_no_layer": -0.456}, "r2SCAN": {"vacuum_step_hafnia_less_silica_eV": -0.478, "slab_gap_eV": 4.141, "highest_filled_state_shares": {"Si": 0.0, "O": 0.94, "Hf": 0.02, "Sr": 0.01, "Ac": 0.03}, "lowest_empty_state_shares": {"Si": 0.06, "O": 0.63, "Hf": 0.15, "Sr": 0.03, "Ac": 0.13}, "threshold_shift_V": -0.918, "largest_force_left_eV_per_angstrom": 0.571, "dopants": {"Ac": {"effective_coordination_number": 6.46, "oxygen_bond_angstrom": 2.56, "share_of_its_oxygens_on_Si": 0.43, "share_of_its_oxygens_on_Hf": 0.67}, "Sr": {"effective_coordination_number": 5.08, "oxygen_bond_angstrom": 2.548, "share_of_its_oxygens_on_Si": 0.75, "share_of_its_oxygens_on_Hf": 0.33}}, "Si_O_Si_bridges": 42, "oxygens_on_one_Si": 12, "O_O_bonds": 0}, "structure_from_the_learned_potentials": {"cell_angstrom": [10.5, 10.5, 29.0], "elements": "Si O O Si O O O O O O O O O O Si O O O O Si O Si O Si O O O Si O O Si O Si Si O O O O O Si O O Si Si Si Si Si O O O O O O Si Si O O O Si Si Si Si O O O O O O Si Si O O O O Hf O O Hf Hf O O Hf O O O O O Hf Hf O O Hf Hf O O Hf O O O O O Hf O O O Hf Hf Hf O O Hf O O O Hf O O O O O O O O Hf O Hf Hf Hf Hf O O O O O O O O Hf Hf Hf Hf O O O O O Sr O Ac O O O O Ac Ac Ac O Ac O O O Sr Ac", "tags": "1001111100110100100000001010110110011001000101000001100100111100111110012212212222211111122211212111212122211212122211221122112121112212122211111111111111111111111", "positions_angstrom": [[5.612, 4.42, 9.343], [6.033, 1.217, 6.068], [3.886, 8.082, 8.384], [3.141, 3.292, 10.875], [0.387, 1.38, 12.205], [2.668, 7.77, 12.089], [9.858, 0.407, 9.862], [6.793, 5.006, 10.388], [4.447, 2.524, 7.795], [1.002, 2.716, 5.032], [7.957, 1.216, 14.057], [9.827, 4.741, 12.017], [8.086, 0.843, 7.754], [1.615, 7.855, 9.551], [3.244, 1.565, 8.325], [6.092, 9.52, 7.601], [1.849, 4.287, 11.193], [9.304, 9.105, 7.803], [6.905, 5.936, 5.797], [1.547, 9.244, 5.635], [5.449, 5.414, 8.047], [9.769, 4.477, 8.264], [0.288, 3.91, 7.164], [2.596, 6.413, 5.758], [7.79, 2.782, 11.668], [10.462, 9.365, 5.356], [7.741, 9.588, 9.861], [6.982, 0.121, 6.771], [2.79, 5.002, 15.885], [4.221, 4.41, 10.221], [2.14, 1.703, 5.646], [0.39, 6.81, 11.432], [2.841, 4.752, 14.253], [4.805, 9.402, 8.572], [7.857, 9.764, 5.702], [8.903, 3.478, 9.227], [3.481, 7.627, 14.473], [8.753, 5.523, 7.574], [1.642, 5.239, 5.16], [2.116, 7.431, 13.695], [5.622, 3.816, 5.896], [9.032, 7.354, 5.739], [8.516, 5.862, 6.01], [6.668, 9.218, 11.006], [4.952, 2.414, 6.244], [10.263, 0.142, 11.431], [9.152, 8.893, 6.168], [4.192, 6.049, 5.739], [2.104, 0.169, 5.094], [2.278, 7.878, 5.053], [9.487, 4.816, 5.149], [2.779, 2.153, 9.748], [0.927, 9.508, 11.412], [5.515, 5.344, 6.411], [2.284, 7.912, 8.136], [5.244, 9.296, 10.16], [2.138, 6.531, 7.313], [2.01, 1.713, 7.282], [8.774, 10.269, 8.825], [1.407, 8.032, 11.1], [0.467, 5.164, 10.984], [7.634, 3.486, 10.261], [3.814, 0.082, 8.162], [1.738, 9.137, 7.239], [0.187, 5.223, 9.397], [9.111, 9.912, 12.381], [4.28, 4.854, 13.562], [3.76, 2.494, 12.111], [7.806, 10.298, 13.35], [0.465, 4.179, 5.574], [3.65, 2.209, 5.297], [1.754, 5.82, 13.631], [7.428, 10.183, 23.902], [2.18, 3.172, 23.919], [7.265, 5.138, 19.86], [2.181, 10.176, 23.907], [4.624, 6.669, 23.968], [2.31, 8.572, 19.732], [6.053, 3.172, 22.428], [9.868, 3.176, 23.965], [7.428, 3.179, 23.895], [0.808, 10.177, 22.436], [9.87, 6.679, 23.959], [7.576, 7.388, 18.383], [1.559, 8.143, 17.923], [8.712, 1.799, 19.02], [3.472, 2.975, 19.592], [4.451, 0.393, 16.757], [4.916, 3.51, 17.893], [2.18, 6.679, 23.918], [4.624, 3.167, 23.963], [0.81, 3.178, 22.444], [2.342, 4.759, 19.746], [7.717, 9.038, 14.404], [10.193, 4.927, 22.15], [2.163, 1.436, 19.757], [2.216, 8.424, 21.956], [3.142, 0.035, 18.733], [5.7, 3.739, 15.982], [9.193, 4.066, 16.894], [7.465, 8.426, 21.951], [9.946, 3.306, 18.628], [10.191, 8.428, 22.144], [1.43, 6.655, 20.138], [2.22, 4.929, 21.963], [8.723, 8.427, 23.533], [3.472, 1.419, 23.541], [6.958, 1.487, 19.742], [1.161, 4.538, 18.018], [7.466, 4.934, 21.946], [1.768, 3.169, 16.422], [4.623, 10.169, 23.966], [3.459, 2.323, 16.88], [9.869, 10.177, 23.959], [8.719, 1.427, 23.53], [7.463, 1.428, 21.944], [9.197, 5.0, 19.512], [0.967, 1.904, 18.098], [10.192, 1.43, 22.146], [4.937, 1.42, 22.144], [4.148, 8.021, 19.167], [6.22, 6.678, 15.983], [4.942, 4.923, 22.153], [3.472, 8.419, 23.541], [5.728, 1.614, 18.155], [6.084, 8.382, 19.344], [8.72, 4.927, 23.533], [7.492, 8.28, 16.353], [6.054, 10.173, 22.433], [0.907, 3.235, 20.301], [6.291, 10.152, 20.241], [6.315, 3.316, 20.283], [2.216, 1.432, 21.956], [4.94, 8.421, 22.15], [7.772, 4.484, 14.193], [7.43, 6.678, 23.912], [2.901, 9.989, 15.989], [0.811, 6.678, 22.441], [6.059, 6.673, 22.438], [3.475, 4.92, 23.546], [7.382, 4.961, 16.087], [6.092, 6.641, 20.372], [1.101, 10.157, 20.28], [5.814, 9.218, 17.283], [2.093, 3.302, 14.284], [6.579, 10.324, 12.239], [4.902, 6.498, 11.932], [9.222, 8.973, 17.046], [10.094, 6.725, 17.91], [6.658, 4.613, 18.071], [6.952, 7.805, 11.729], [3.86, 5.2, 18.473], [8.763, 6.652, 15.754], [9.027, 6.988, 13.298], [3.909, 7.083, 16.73], [0.693, 10.246, 16.811], [4.918, 0.978, 14.949], [5.825, 2.768, 13.637], [6.364, 2.967, 9.303], [0.746, 8.176, 14.068], [0.626, 1.762, 15.489], [2.571, 0.89, 13.661], [9.684, 2.916, 13.607]]}, "structure_after_r2SCAN": {"cell_angstrom": [10.5, 10.5, 29.0], "elements": "Si O O Si O O O O O O O O O O Si O O O O Si O Si O Si O O O Si O O Si O Si Si O O O O O Si O O Si Si Si Si Si O O O O O O Si Si O O O Si Si Si Si O O O O O O Si Si O O O O Hf O O Hf Hf O O Hf O O O O O Hf Hf O O Hf Hf O O Hf O O O O O Hf O O O Hf Hf Hf O O Hf O O O Hf O O O O O O O O Hf O Hf Hf Hf Hf O O O O O O O O Hf Hf Hf Hf O O O O O Sr O Ac O O O O Ac Ac Ac O Ac O O O Sr Ac", "tags": "1001111100110100100000001010110110011001000101000001100100111100111110012212212222211111122211212111212122211212122211221122112121112212122211111111111111111111111", "positions_angstrom": [[5.664, 4.431, 9.34], [6.033, 1.217, 6.068], [3.886, 8.082, 8.384], [3.15, 3.358, 10.833], [0.492, 1.481, 12.058], [2.744, 7.966, 11.877], [9.884, 0.505, 9.766], [6.886, 4.977, 10.35], [4.447, 2.524, 7.795], [1.002, 2.716, 5.032], [7.949, 1.256, 14.044], [9.858, 4.705, 11.923], [8.086, 0.843, 7.754], [1.51, 7.81, 9.484], [3.244, 1.565, 8.325], [6.092, 9.52, 7.601], [1.916, 4.421, 11.101], [9.304, 9.105, 7.803], [6.905, 5.936, 5.797], [1.547, 9.244, 5.635], [5.449, 5.414, 8.047], [9.769, 4.477, 8.264], [0.288, 3.91, 7.164], [2.596, 6.413, 5.758], [7.829, 2.694, 11.576], [10.462, 9.365, 5.356], [7.76, 9.638, 9.832], [6.982, 0.121, 6.771], [3.088, 5.056, 15.762], [4.279, 4.42, 10.191], [2.14, 1.703, 5.646], [0.433, 6.831, 11.463], [2.826, 5.044, 14.143], [4.805, 9.402, 8.572], [7.857, 9.764, 5.702], [8.945, 3.425, 9.17], [4.017, 7.822, 14.048], [8.753, 5.523, 7.574], [1.642, 5.239, 5.16], [2.506, 7.883, 13.565], [5.622, 3.816, 5.896], [9.032, 7.354, 5.739], [8.516, 5.862, 6.01], [6.682, 9.277, 10.963], [4.952, 2.414, 6.244], [10.291, 0.258, 11.34], [9.152, 8.893, 6.168], [4.192, 6.049, 5.739], [2.104, 0.169, 5.094], [2.278, 7.878, 5.053], [9.487, 4.816, 5.149], [2.763, 2.212, 9.712], [0.872, 9.551, 11.263], [5.515, 5.344, 6.411], [2.284, 7.912, 8.136], [5.248, 9.334, 10.142], [2.138, 6.531, 7.313], [2.01, 1.713, 7.282], [8.799, 10.3, 8.807], [1.376, 8.082, 11.032], [0.496, 5.212, 10.94], [7.68, 3.439, 10.2], [3.814, 0.082, 8.162], [1.738, 9.137, 7.239], [0.158, 5.282, 9.367], [9.128, 10.082, 12.28], [4.17, 4.937, 13.289], [3.727, 2.52, 12.052], [7.837, 10.366, 13.282], [0.465, 4.179, 5.574], [3.65, 2.209, 5.297], [1.89, 6.365, 13.795], [7.556, 10.377, 23.618], [2.308, 3.366, 23.636], [7.359, 5.342, 19.548], [2.308, 10.371, 23.624], [4.751, 6.863, 23.685], [2.472, 8.789, 19.469], [6.18, 3.366, 22.144], [9.995, 3.37, 23.682], [7.555, 3.374, 23.612], [0.935, 10.372, 22.152], [9.997, 6.874, 23.676], [7.723, 7.394, 18.239], [1.753, 8.246, 17.696], [8.786, 1.902, 18.754], [3.534, 3.144, 19.266], [4.67, 0.529, 16.56], [4.931, 3.712, 17.548], [2.308, 6.874, 23.634], [4.752, 3.361, 23.68], [0.937, 3.373, 22.161], [2.441, 4.932, 19.463], [7.792, 9.051, 14.248], [10.321, 5.121, 21.866], [2.233, 1.6, 19.472], [2.344, 8.619, 21.672], [3.297, 0.191, 18.592], [5.82, 3.838, 15.689], [9.333, 3.967, 16.508], [7.592, 8.621, 21.667], [10.031, 3.367, 18.329], [10.319, 8.622, 21.86], [1.498, 6.824, 19.9], [2.347, 5.124, 21.679], [8.85, 8.622, 23.249], [3.6, 1.614, 23.257], [7.034, 1.689, 19.473], [1.253, 4.661, 17.745], [7.594, 5.129, 21.663], [1.861, 3.281, 16.171], [4.751, 10.364, 23.682], [3.55, 2.394, 16.584], [9.997, 10.372, 23.675], [8.847, 1.621, 23.246], [7.591, 1.622, 21.66], [9.268, 5.043, 19.196], [1.051, 2.006, 17.795], [10.32, 1.625, 21.862], [5.064, 1.615, 21.861], [4.314, 8.227, 18.946], [6.376, 6.752, 15.804], [5.069, 5.118, 21.87], [3.6, 8.613, 23.258], [5.819, 1.844, 17.895], [6.251, 8.551, 19.138], [8.847, 5.121, 23.249], [7.671, 8.325, 16.179], [6.182, 10.367, 22.15], [0.992, 3.39, 20.021], [6.398, 10.349, 19.983], [6.445, 3.515, 20.042], [2.344, 1.626, 21.672], [5.068, 8.615, 21.867], [7.784, 4.683, 13.91], [7.557, 6.873, 23.628], [3.279, 9.825, 16.0], [0.938, 6.872, 22.158], [6.186, 6.868, 22.155], [3.603, 5.115, 23.262], [7.502, 5.027, 15.878], [6.154, 6.799, 20.13], [1.196, 10.341, 20.028], [6.07, 9.362, 17.115], [1.785, 3.788, 14.099], [6.586, 10.355, 12.19], [4.851, 6.696, 11.893], [9.392, 9.014, 16.869], [10.259, 6.838, 17.764], [6.745, 4.688, 17.805], [6.967, 7.826, 11.599], [3.981, 5.413, 18.279], [8.902, 6.678, 15.556], [8.772, 6.786, 13.04], [4.079, 7.364, 16.498], [0.908, 10.227, 16.421], [4.991, 1.03, 14.715], [5.865, 2.851, 13.43], [6.398, 2.971, 9.225], [1.462, 8.979, 14.064], [0.96, 1.75, 15.157], [2.652, 0.833, 13.443], [9.759, 2.908, 13.615]]}, "run_times": ["melt and quench of 2 cells with the learned potential PET-MAD, 64 runs (163 atoms): 2,123 to 6,211 s each on 4 vCPUs (AMD EPYC, Intel Xeon).", "r²SCAN relaxation, 128 runs (163 atoms): 343 to 2,501 s each on 16 vCPUs (AMD EPYC, Intel Xeon).", "HSE06 single point, 4 runs (163 atoms): 776 to 2,224 s each on 16 vCPUs (AMD EPYC, Intel Xeon)."]}